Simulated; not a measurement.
{"formula": "InAlSe2", "space_group": "C2/c", "property": "Seebeck coefficient against doping and temperature", "of": {"carriers": "holes"}, "method": {"name": "Boltzmann equation at a constant relaxation time, on HSE06's bands with spin–orbit coupling, as our own script fitted them to its levels and r²SCAN's", "program": "The DFT code and BoltzTraP2 26.3.1", "known_error": "In our tests on 16 doped crystals with gaps under 1 eV in r²SCAN, it missed 66 measured coefficients by 20 μV/K in the median, and nine in ten by under 70."}, "notes": ["BoltzTraP2 interpolated the bands from 422 k-points that symmetry leaves distinct, and misses further points near the edges by about 1 meV.", "The undoped values hang on the gap, and the coefficient above all on the assumption that electrons and holes have the same relaxation time. At 300 and 600 K they hold only for a perfect crystal, since a real one's defects can outnumber so few carriers. At 300 K the coefficient can be tens of μV/K off, since the sums count no state over 18 kT from the Fermi level.", "Each mass is that of one parabolic band with as many holes and the same conductivity or Seebeck coefficient. Those are of the holes alone, and count the undoped crystal's own among them.", "The values without an axis are for grains of all orientations side by side. In so low a symmetry the axes are the conductivity's principal ones, which are found anew at each doping and temperature.", "While one sign of carrier conducts, the coefficient depends on how the relaxation time changes with energy, and not on its length. The second set of values has scattering in proportion to the density of states, which in doped crystals missed measurements by more, nearly always falling short, and sometimes had the wrong sign.", "The highest power factor is sought among the dopings of 10¹⁷ to 10²¹ per cm³ that give the coefficient the carriers' own sign, and leave the Fermi level within 0.5 eV of the gap.", "Doping only moves the Fermi level in the static crystal's bands, which is crude at 10²¹ per cm³. Phonon drag and polarons are left out, and whether the crystal can be so doped or so heated isn't calculated."], "caution": "The crystal's structure or ground state is in some doubt; see the notes after the results.", "values": {"net_doping_per_cm3": [1e+18, 1e+19, 1e+20, 1e+21], "seebeck_coefficient_microvolt_per_K": {"300 K": [442, 249, 92, 29], "600 K": [515, 341, 161, 58], "900 K": [88, 376, 214, 83]}, "seebeck_coefficient_with_scattering_by_density_of_states_microvolt_per_K": {"300 K": [387, 199, 56, 1], "600 K": [408, 282, 107, 5], "900 K": [-207, 258, 146, 13]}, "seebeck_coefficient_by_axis_microvolt_per_K": {"best conducting": {"300 K": [442, 249, 93, 32], "600 K": [528, 342, 163, 61], "900 K": [-190, 392, 217, 87]}, "second": {"300 K": [442, 249, 92, 28], "600 K": [526, 340, 161, 52], "900 K": [277, 387, 211, 73]}, "third": {"300 K": [442, 249, 91, 25], "600 K": [474, 339, 159, 60], "900 K": [282, 329, 212, 93]}}, "conductivity_over_relaxation_time_1e18_per_ohm_m_s": {"300 K": [0.069, 0.68, 6.5, 47], "600 K": [0.066, 0.64, 6.1, 46], "900 K": [0.18, 0.61, 5.7, 43]}, "conductivity_over_relaxation_time_by_axis_1e18_per_ohm_m_s": {"best conducting": {"300 K": [0.082, 0.82, 7.8, 60], "600 K": [0.079, 0.78, 7.5, 59], "900 K": [0.23, 0.74, 7.0, 56]}, "second": {"300 K": [0.079, 0.78, 7.4, 53], "600 K": [0.075, 0.73, 7.0, 51], "900 K": [0.17, 0.69, 6.5, 47]}, "third": {"300 K": [0.044, 0.44, 4.2, 28], "600 K": [0.044, 0.41, 3.9, 28], "900 K": [0.16, 0.41, 3.6, 27]}}, "undoped_seebeck_coefficient_microvolt_per_K": {"300 K": -239, "600 K": -126, "900 K": -96}, "undoped_seebeck_coefficient_with_scattering_by_density_of_states_microvolt_per_K": {"300 K": -720, "600 K": -400, "900 K": -290}, "undoped_seebeck_coefficient_by_axis_microvolt_per_K": {"best conducting": {"300 K": -698, "600 K": -406, "900 K": -315}, "second": {"300 K": 165, "600 K": 135, "900 K": 125}, "third": {"300 K": 202, "600 K": 146, "900 K": 121}}, "undoped_conductivity_over_relaxation_time_1e18_per_ohm_m_s": {"300 K": 2.7e-05, "600 K": 0.017, "900 K": 0.19}, "undoped_conductivity_over_relaxation_time_by_axis_1e18_per_ohm_m_s": {"best conducting": {"300 K": 3.9e-05, "600 K": 0.025, "900 K": 0.29}, "second": {"300 K": 2.2e-05, "600 K": 0.013, "900 K": 0.15}, "third": {"300 K": 2e-05, "600 K": 0.013, "900 K": 0.14}}, "undoped_carriers_of_each_sign_per_cm3": {"300 K": 140000000000000.0, "600 K": 9.6e+16, "900 K": 1.1e+18}, "fermi_level_below_the_valence_band_top_eV": {"300 K": [-0.07, 0.0, 0.11, 0.41], "600 K": [-0.19, -0.07, 0.08, 0.4], "900 K": [-0.3, -0.16, 0.04, 0.37]}, "conductivity_mass_in_electron_masses": {"300 K": [0.41, 0.41, 0.44, 0.6], "600 K": [0.44, 0.44, 0.46, 0.62], "900 K": [0.47, 0.47, 0.49, 0.65]}, "seebeck_mass_in_electron_masses": {"300 K": [0.67, 0.67, 0.7, 0.96], "600 K": [0.7, 0.71, 0.73, 0.98], "900 K": [0.75, 0.75, 0.78, 0.97]}, "highest_power_factor_over_relaxation_time_1e10_W_per_m_K2_s": {"300 K": 5.7, "600 K": 16, "900 K": 32}, "doping_at_that_power_factor_per_cm3": {"300 K": 5e+19, "600 K": 2e+20, "900 K": 4e+20}, "seebeck_coefficient_at_that_power_factor_microvolt_per_K": {"300 K": 128, "600 K": 123, "900 K": 118}, "gap_of_these_bands_eV": 0.56}, "structure": {"cell": {"a": 10.271, "b": 8.304, "c": 6.141, "beta": 126.98}, "sites": [["In", "4e", 0, 0.0572, 0.25], ["Al", "4e", 0, 0.5076, 0.25], ["Se", "8f", 0.1588, 0.3426, 0.6525]], "relaxed_in": "r²SCAN+rVV10", "starting_structure": "a calculated one from the Alexandria database"}, "ground_state": {"method": "r²SCAN+rVV10", "program": "dft", "energy_above_hull_meV_per_atom": 43, "magnetic_order": "none"}, "notes_on_the_results": {"notes": ["The bands are r²SCAN's, corrected by a fit to HSE06's own levels at 49 k-points. Near the edges the fit misses a point that is left out of it by about 1 meV, on average.", "The bands have a gap of 0.56 eV, against a gap of 0.37 eV in r²SCAN with spin–orbit coupling. HSE06 was made self-consistent on a thin k-mesh, which can widen a narrow gap by about 0.05 eV.", "Within 0.3 eV of their top, the valence bands have maxima at a point near k = (0.43, 0, −0.44) (2 valleys). Here k is in the reciprocal axes of the conventional cell. Valleys with a barrier of under 15 meV between them count as one.", "The undoped crystal's own electrons and holes change the coefficient by 10 μV/K or more up to 10¹⁸ per cm³ at 600 K and up to 10¹⁹ at 900 K, and the second set's often at heavier doping and lower temperature too. Those values hang on the gap, and on giving electrons and holes the same relaxation time.", "The remaining notes are on the crystal's structure and ground state.", "The crystal lies 43 meV per atom above another structure of this formula, one from OQMD in space group I4/mcm.", "In r²SCAN+rVV10, a gap as narrow as this crystal's is often half the real one, or less."]}, "run_times": {"this_property": ["r²SCAN single point, 2 runs (8 atoms): 7 s (45 k-points) and 14 s (192 k-points) on 4 vCPUs (AMD EPYC).", "r²SCAN single point with band energies (8 atoms, 108 k-points, bands at 186 k-points): 8 s on 16 vCPUs (AMD EPYC).", "r²SCAN single point with band energies (8 atoms, 108 k-points, bands at 15 k-points): 9 s on 4 vCPUs (AMD EPYC).", "r²SCAN+SOC single point with band energies, 8 runs (8 atoms, 100 k-points): from 6 s (bands at 21 k-points) to 74 s (bands at 104 k-points) on 16 vCPUs, summing to 3.5 min.", "Gaussian-process model of a hybrid's correction to the bands, 3 runs: 1 s each on 4 vCPUs (AMD EPYC), summing to 3 s.", "HSE06+SOC single point with band energies, 2 runs (8 atoms, 18 k-points, light settings): 44 s (bands at 23 k-points) and 1.9 min (bands at 18 k-points) on 16 vCPUs.", "BoltzTraP2, band interpolation and Boltzmann transport (8 atoms, 3 bands, 422 irreducible k-points): 12 s on 4 vCPUs (AMD EPYC).", "BoltzTraP2, band interpolation and search for valleys (8 atoms, 3 bands, 422 irreducible k-points): 10 s on 4 vCPUs (AMD EPYC).", "Together these used 1.8 vCPU-hours."]}}